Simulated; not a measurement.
{"formula": "Co5FeS8", "space_group": "F-43m", "property": "phonon spectrum", "method": {"name": "harmonic phonons by finite displacements in r²SCAN", "program": "The DFT code for the forces and phonopy 4.13 for the interpolation, with our own scripts for the force constants and sums", "known_error": "In our tests on crystals that r²SCAN makes magnetic metals, the highest optical frequency at Γ, without any longitudinal shift, was typically 4% from the measured one and at worst 19% (12 crystals), but it gave a stable ferromagnet (hcp Co) a large imaginary mode in two programs."}, "notes": ["The force constants are from frozen waves at 4 distinct wavevectors, on a superlattice that is at least 13 Å across.", "Its magnetic state has less symmetry than its space group, as has any distortion that comes with it, which can split modes, and where it makes two kinds of one named point, the softer is listed.", "The electrons are smeared by 0.15 eV, which weakens any anomaly that comes from the Fermi surface.", "The sums over the modes are given whether or not the crystal survives to each temperature, and leave out anharmonicity, thermal expansion, the electrons' part and the spins' part.", "The forces are those of its calculated ferrimagnetic order at 0 K.", "The k-points can move a metal's low modes far: in our tests a denser mesh raised one by half in one metal, and made a large imaginary one real in another.", "An instability that the Fermi surface causes between the calculated wavevectors could be missed, as could a weak one to a uniform strain.", "The Debye temperature is that of a Debye spectrum with the same mean frequency, and can lie far from the usual one, which rests on the sound waves.", "The dispersion's lines are in the reciprocal axes of the conventional cell, and run from Γ up to the wave that doubles the primitive cell. A point with * is interpolated, which is least sure for the lowest branches, and can make a real mode imaginary. The moments make some equivalent directions unlike. Each line is only one of those, and its indices don't say which.", "The remaining notes are on the crystal's structure and ground state.", "r²SCAN's large moments can open a gap in a chalcogenide or pnictide of Fe, Co or Ni that is really a metal, as FeSe is, though a real gap may also be over twice as wide.", "r²SCAN can choose the wrong magnetic order, or give one to a crystal that really has none."], "caution": "Some of these results are doubtful; see the notes after them.", "structure": {"cell": {"a": 9.485}, "sites": [["Co", "4a", 0, 0, 0], ["Co", "16e", 0.625, 0.625, 0.625], ["Fe", "4c", 0.25, 0.25, 0.25], ["S", "16e", 0.3877, 0.3877, 0.3877], ["S", "16e", 0.863, 0.863, 0.863]], "relaxed_in": "r²SCAN", "starting_structure": "a calculated one from the Alexandria database"}, "values": {"has_imaginary_modes": false, "highest_frequency_cm-1": 402, "optical_frequencies_at_gamma_cm-1": [150, 150, 152, 160, 160, 164, 164, 164, 167, 254, 256, 262, 262, 264, 265, 267, 267, 280, 283, 312, 323, 328, 328, 331, 334, 334, 337, 337, 353, 353, 358, 366, 366, 367, 367, 372, 378, 378, 389], "frequencies_at_zone_boundary_cm-1": {"L": [86, 86, 117, 119, 155, 157, 159, 160, 174, 182, 202, 203, 206, 217, 218, 256, 257, 271, 274, 282, 286, 301, 301, 304, 306, 313, 320, 331, 331, 334, 334, 335, 359, 360, 365, 365, 366, 370, 374, 374, 383, 402], "X": [105, 107, 124, 124, 158, 159, 169, 171, 194, 194, 197, 198, 205, 210, 219, 222, 252, 255, 281, 286, 293, 297, 301, 304, 304, 305, 324, 328, 330, 337, 347, 349, 352, 356, 358, 361, 362, 364, 369, 375, 392, 401]}, "dispersion_cm-1": {"(ζ, 0, 0)": {"ζ = 0": [0, 0, 0, 150, 150, 152, 160, 160, 164, 164, 164, 167, 254, 256, 262, 262, 264, 265, 267, 267, 280, 283, 312, 323, 328, 328, 331, 334, 334, 337, 337, 353, 353, 358, 366, 366, 367, 367, 372, 378, 378, 389], "ζ = 1/2*": [65, 65, 102, 135, 135, 150, 159, 159, 173, 176, 176, 182, 237, 242, 247, 247, 253, 272, 275, 275, 286, 288, 288, 323, 323, 324, 325, 329, 329, 331, 333, 353, 353, 353, 362, 365, 365, 365, 378, 378, 383, 395], "ζ = 1": [105, 105, 119, 119, 159, 159, 167, 167, 187, 191, 195, 195, 211, 211, 222, 222, 258, 259, 285, 286, 295, 295, 303, 304, 304, 306, 319, 328, 334, 334, 345, 348, 351, 351, 357, 362, 362, 362, 378, 378, 392, 393]}, "(ζ, ζ, 0)": {"ζ = 0": [0, 0, 0, 150, 150, 152, 160, 160, 164, 164, 164, 167, 254, 256, 262, 262, 264, 265, 267, 267, 280, 283, 312, 323, 328, 328, 331, 334, 334, 337, 337, 353, 353, 358, 366, 366, 367, 367, 372, 378, 378, 389], "ζ = 1/2*": [81, 93, 122, 129, 150, 156, 158, 166, 170, 172, 178, 203, 215, 233, 241, 243, 246, 267, 275, 280, 286, 289, 298, 308, 316, 319, 323, 329, 330, 333, 335, 345, 354, 359, 362, 364, 365, 367, 372, 376, 388, 400], "ζ = 1": [105, 107, 124, 124, 158, 159, 169, 171, 194, 194, 197, 198, 205, 210, 219, 222, 252, 255, 281, 286, 293, 297, 301, 304, 304, 305, 324, 328, 330, 337, 347, 349, 352, 356, 358, 361, 362, 364, 369, 375, 392, 401]}, "(ζ, ζ, ζ)": {"ζ = 0": [0, 0, 0, 150, 150, 152, 160, 160, 164, 164, 164, 167, 254, 256, 262, 262, 264, 265, 267, 267, 280, 283, 312, 323, 328, 328, 331, 334, 334, 337, 337, 353, 353, 358, 366, 366, 367, 367, 372, 378, 378, 389], "ζ = 1/4*": [50, 51, 96, 137, 139, 159, 159, 161, 161, 172, 179, 181, 240, 241, 246, 259, 260, 269, 271, 271, 285, 287, 297, 322, 324, 324, 326, 331, 332, 335, 335, 344, 357, 358, 362, 366, 366, 369, 375, 376, 381, 397], "ζ = 1/2": [86, 86, 117, 119, 155, 157, 159, 160, 174, 182, 202, 203, 206, 217, 218, 256, 257, 271, 274, 282, 286, 301, 301, 304, 306, 313, 320, 331, 331, 334, 334, 335, 359, 360, 365, 365, 366, 370, 374, 374, 383, 402]}}, "density_of_states": {"bin_width_cm-1": 25, "percent_of_modes": [0, 0, 1, 2, 4, 4, 11, 5, 5, 6, 6, 10, 9, 13, 17, 5, 1]}, "mean_frequency_cm-1": 269, "mean_frequency_by_element_cm-1": {"Co": 238, "Fe": 197, "S": 297}, "debye_temperature_of_the_mean_frequency_K": 516, "widest_gap_cm-1": 0, "zero_point_energy_meV_per_atom": 50.0, "vibrational_free_energy_meV_per_atom": {"50 K": 50, "100 K": 49, "200 K": 39, "298 K": 20, "600 K": -76, "1000 K": -263}, "vibrational_entropy_J_per_K_mol_atoms": {"50 K": 0.9, "100 K": 4.5, "200 K": 14.1, "298 K": 22.1, "600 K": 38.2, "1000 K": 50.6}, "isochoric_heat_capacity_J_per_K_mol_atoms": {"50 K": 2.4, "100 K": 9.1, "200 K": 18.2, "298 K": 21.5, "600 K": 24.0, "1000 K": 24.6}, "isochoric_specific_heat_at_298_K_J_per_g_K": 0.496, "mean_on_site_force_constant_N_per_m": {"Co": 222, "Fe": 151, "S": 179}, "rms_displacement_along_one_axis_at_298_K_Å": {"Co": 0.066, "Fe": 0.078, "S": 0.071}, "rms_displacement_along_one_axis_at_0_K_Å": {"Co": 0.038, "Fe": 0.043, "S": 0.045}}, "ground_state": {"method": "r²SCAN", "program": "dft", "energy_above_hull_meV_per_atom": 11, "magnetic_order": "ferrimagnetic", "kind_of_order_is_decided_in_this_method": false}, "notes_on_the_results": {"notes": ["The zone's boundary is listed only where a wave doubles the cell. The softest mode there has 47% of its kinetic energy on Co, 43% on S and 10% on Fe, and moves the atoms mostly across the wavevector.", "The spectrum has no gap wider than 6 cm⁻¹.", "It's calculated as a metal, without LO–TO splitting, so if the real crystal has a gap, the top of each band of modes may be too low.", "The remaining notes are on the crystal's structure and ground state.", "The magnetic order is undecided, since the states that were compared may fill their orbitals differently.", "A distortion to a lower symmetry strains the crystal by up to 0.3% and shifts atoms by up to 0.01 Å, which is averaged out in the structure that is given."]}, "run_times": {"this_property": ["r²SCAN single point (14 atoms, 6×6×6 k-mesh, spin-polarised): 51 s on 4 vCPUs (AMD EPYC).", "r²SCAN single point, 60 runs (spin-polarised): from 43 s (14 atoms, 6×6×6 k-mesh) to 2.5 min (28 atoms, 108 k-points) on 16 vCPUs (AMD EPYC), summing to 1.7 h.", "phonopy, phonon spectrum and thermal properties from given force constants (14 atoms): 3 s on 4 vCPUs (AMD EPYC).", "phonopy, phonon density of states from given force constants (14 atoms): 2 s on 4 vCPUs (AMD EPYC).", "phonopy, phonon dispersion from given force constants (14 atoms): 2 s on 4 vCPUs (AMD EPYC).", "Together these used 27 vCPU-hours."]}}